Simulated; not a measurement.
{"film": "amorphous Ga–Zn oxide (Ga:Zn = 1:5)", "defect": "an oxygen vacancy", "method": "Plane-wave PAW DFT in VASP 6.6.1, with the potentials In_d, Ga_d_GW, Zn, O and H, at 450 eV, in a periodic amorphous cell of about 72 metal atoms, made self-consistent at the one k-point (¼, ¼, ¼). Each run begins with a rough one in PBEsol, which in a charged cell gives a BRMIX warning, as it starts from neutral atoms. Every run is a single point at a structure that r²SCAN relaxed in our DFT code, in a cell that a learned potential had quenched. A defect's structure is a minimum from a search about one site. It needn't be the lowest there, nor its charge the stable one. The cell has one defect for about 100 O, and a uniform background cancels any charge. Its O are matched to the perfect film's by the least movement, which also names any vacant site, and a distance from the defect is from the nearest of that site and its H. The O K edge is the absorption of X-rays by one O's 1s electron, in the dipole approximation, as the mean of three polarisations. The cell is made self-consistent, without spin, with a whole 1s electron or half of one taken from that O and from the cell, in the meta-GGA r²SCAN or LAK. With that density held, the empty levels are found at four special k-points. A line's energy is its level, plus the cost in total energy of the whole hole in the same functional, plus one constant for each method, which puts crystalline ZnO's highest peak at 537.6 eV, the median of seven published spectra, which span 1.1 eV. Lines are Gaussians, 1 eV wide at half height, and there are no vibrations or excitations of a second electron. Everything is for 528 to 548 eV. The edge is where the cross-section first reaches 0.25 Mb, the mean energy is weighted by it, and a peak is a maximum that stands out by 3% of the highest. An initial-state shift is the depth of r²SCAN's 1s level with no hole, less the mean in the perfect cell. For that, the levels of the half of the atoms that lie furthest from the defect are aligned with the perfect cell's. The O is the hydroxyl's, or at a vacancy the one within 4 Å whose level the vacancy changes most, up or down. It's compared with the O at the same site of the perfect film. A film's spectrum would be the mean over all its O. The initial-state shifts aren't corrected for the charged defect's periodic images or background. In, Ga and Zn count as bonded to O within 2.65, 2.35 and 2.5 Å, and to H within 2.45, 2.2 and 2.25, and H to O within 1.3.", "film's_making": "The film is modelled by 7 cubic, periodic and stoichiometric cells of 150 atoms, with no surface and no hydrogen of their own. A learned potential cooled each from a melt, at 30 K/ps from 1,900 to 700 K, at no pressure. Most compositions were cooled more slowly, but those like this one then tend to crystallise. 1 more of this film's cells was dropped for beginning to crystallise. r²SCAN relaxed the cells to zero pressure, though a cube keeps a shear stress of about 1 GPa, and aged them: it put a vacancy (neutral, and +2) or a proton at each O, or a hydride beside each metal atom, relaxed, undid that and relaxed again, and kept any form that was over 0.04 eV lower with no O–O or metal–metal bond. A wider search can still find lower ones. A sputtered or ALD film isn't made so, and its structure may differ.", "known_errors": "At three sites in r²SCAN with a whole hole, a 3×3×3 mesh in place of the four k-points changed the cross-section by 1% on average, and moved the edge and peaks by at most 0.1 eV, though a faint peak can come or go. No larger cell was tried, and no second code has repeated a spectrum.", "lab_check": "Six measured peaks of crystalline β-Ga₂O₃, In₂O₃ and Mg(OH)₂ were compared with our nearest ones. On the scale that we had fixed beforehand, from the highest peaks of ZnO and MgO, r²SCAN's with a whole hole were 1.0 eV off on average, or 30% of the peaks' spacing, which misses our bar of 15%. That matched different peaks of MgO, so after seeing the spectra we set the scale here on ZnO alone. On it the miss is 0.5 eV (15%) with a whole hole in either functional, which is no fresh test. Half a hole does as well on the oxides, but gives no separate first peak in the hydroxide. The heights weren't checked, and we found no measured spectrum of a film like these or of a defect.", "series": "O K edges: oxygen vacancies in amorphous Ga–Zn oxide (Ga:Zn = 1:5)", "cell": {"name": "cell 6, site 72", "atoms_with_no_defect": "Ga12 Zn60 O78", "side_Å": 12.24, "film's_density_g/cm³": 5.27}, "charge": "+2", "metals_about_the_vacant_site_in_the_perfect_film": "GaZn3", "atoms_within_4_Å_of_the_defect_or_described_below,_by_their_numbers_in_this_cell,_xyz_in_Å": "the vacant site: 0.00 0.00 0.00; O 72: -1.29 0.86 -0.11; Zn 62: 0.09 1.60 1.19; Zn 28: 0.35 0.12 -2.42; O 132: 0.69 0.13 2.41; Zn 43: 2.50 -0.57 0.14; Ga 4: -2.55 -0.32 0.41; O 148: 1.83 -1.37 -1.48; Zn 71: -0.45 -1.33 2.66; O 138: -0.23 1.97 -2.33; Ga 8: -1.87 1.93 -1.53; O 143: -2.15 -1.48 1.75; O 118: 0.96 3.05 0.15; O 135: -0.84 -1.10 -3.22; O 129: 0.01 -3.10 1.73; O 121: 3.39 1.12 0.27; Zn 59: -1.02 -3.45 0.15; O 80: -1.28 2.73 2.11; O 122: -3.45 -0.99 -0.98; O 101: 2.95 -1.95 1.38", "O": "atom 148", "is": "the most changed O within 4 Å", "neighbours_(and_how_many_O_each_metal_has)": "Ga at 1.89 Å (4 O), Zn at 1.92 Å (3 O), Zn at 2.06 Å (4 O), Zn at 2.29 Å (4 O)", "from_the_defect_Å": 2.72, "in_the_perfect_film": "Ga at 1.85 Å (4 O), Zn at 1.95 Å (4 O), Zn at 1.98 Å (4 O), Zn at 2.29 Å (5 O)", "moved_from_there_Å": 0.18, "initial-state_shift_in_r²SCAN_eV": 0.52, "of_which_the_change_from_the_perfect_film_eV": 0.64, "absorption_in_the_perfect_film": {"cross-section_in_Mb_at_every_0.5_eV_from_528_eV": {"r²SCAN, whole hole": "0.00 0.00 0.00 0.00 0.00 0.00 0.02 0.05 0.13 0.25 0.44 0.72 0.95 1.06 1.12 1.11 1.00 0.91 0.93 1.04 1.00 0.75 0.54 0.47 0.44 0.42 0.44 0.45 0.46 0.47 0.47 0.46 0.41 0.32 0.29 0.27 0.26 0.26 0.27 0.30 0.35", "r²SCAN, half a hole": "0.00 0.00 0.00 0.00 0.00 0.02 0.05 0.10 0.16 0.25 0.40 0.58 0.75 0.93 1.08 1.08 1.01 1.02 1.24 1.41 1.26 0.97 0.77 0.65 0.59 0.59 0.60 0.61 0.61 0.61 0.62 0.56 0.45 0.39 0.35 0.32 0.30 0.30 0.33 0.37 0.41", "LAK, whole hole": "0.00 0.00 0.00 0.00 0.00 0.00 0.02 0.06 0.14 0.26 0.47 0.75 0.95 1.01 1.07 1.07 0.97 0.89 0.91 1.00 0.95 0.72 0.53 0.46 0.42 0.40 0.42 0.43 0.44 0.45 0.45 0.44 0.39 0.31 0.28 0.27 0.26 0.25 0.27 0.30 0.34"}, "peaks_in_eV_(and_Mb)": {"r²SCAN, whole hole": "535.2 (1.13), 537.7 (1.05), 543.2 (0.47)", "r²SCAN, half a hole": "535.2 (1.10), 537.5 (1.42)", "LAK, whole hole": "535.3 (1.09), 537.6 (1.01), 542.5 (0.45)"}, "edge_eV": {"r²SCAN, whole hole": 532.5, "r²SCAN, half a hole": 532.49, "LAK, whole hole": 532.46}, "mean_energy_eV": {"r²SCAN, whole hole": 538.47, "r²SCAN, half a hole": 538.84, "LAK, whole hole": 538.43}}, "absorption_with_the_defect": {"cross-section_in_Mb_at_every_0.5_eV_from_528_eV": {"r²SCAN, whole hole": "0.00 0.00 0.00 0.00 0.00 0.00 0.03 0.09 0.19 0.37 0.64 1.04 1.26 1.21 1.10 1.02 0.91 0.82 0.84 0.84 0.74 0.58 0.43 0.41 0.41 0.36 0.34 0.36 0.42 0.45 0.47 0.50 0.47 0.40 0.34 0.33 0.34 0.32 0.30 0.30 0.32", "r²SCAN, half a hole": "0.00 0.00 0.00 0.00 0.00 0.01 0.05 0.13 0.24 0.35 0.55 0.85 1.09 1.26 1.27 1.12 0.96 1.01 1.19 1.23 1.04 0.75 0.62 0.58 0.49 0.44 0.44 0.48 0.53 0.57 0.62 0.60 0.53 0.45 0.42 0.41 0.39 0.35 0.35 0.36 0.37", "LAK, whole hole": "0.00 0.00 0.00 0.00 0.00 0.01 0.05 0.12 0.23 0.42 0.73 1.09 1.20 1.10 1.01 0.95 0.87 0.79 0.81 0.81 0.71 0.55 0.42 0.41 0.41 0.35 0.33 0.36 0.40 0.43 0.46 0.48 0.45 0.39 0.34 0.33 0.34 0.32 0.29 0.30 0.32"}, "peaks_in_eV_(and_Mb)": {"r²SCAN, whole hole": "534.1 (1.27), 537.2 (0.86), 543.5 (0.50)", "r²SCAN, half a hole": "534.8 (1.29), 537.3 (1.24), 543.1 (0.62)", "LAK, whole hole": "533.9 (1.21), 543.5 (0.48)"}, "edge_eV": {"r²SCAN, whole hole": 532.19, "r²SCAN, half a hole": 532.04, "LAK, whole hole": 532.06}, "mean_energy_eV": {"r²SCAN, whole hole": 538.31, "r²SCAN, half a hole": 538.59, "LAK, whole hole": 538.26}}, "change_from_the_perfect_film_eV": {"edge": {"r²SCAN, whole hole": -0.31, "r²SCAN, half a hole": -0.45, "LAK, whole hole": -0.4}, "mean energy": {"r²SCAN, whole hole": -0.16, "r²SCAN, half a hole": -0.25, "LAK, whole hole": -0.17}}, "run_times": ["r²SCAN ground state, with core levels and field gradients, in VASP, 2 runs (149 to 150 atoms): 254 to 452 s each on 16 vCPUs (AMD EPYC).", "r²SCAN single point with a core hole, and its absorption at that density, in VASP, 2 runs (149 to 150 atoms): 843 to 1,164 s each on 16 vCPUs (Intel Xeon).", "r²SCAN single point with half a core hole, and its absorption at that density, in VASP, 2 runs (149 to 150 atoms): 1,092 to 1,606 s each on 16 vCPUs (AMD EPYC, Intel Xeon).", "LAK single point with a core hole, and its absorption at that density, in VASP, 2 runs (149 to 150 atoms): 1,327 to 1,376 s each on 16 vCPUs (AMD EPYC, Intel Xeon).", "LAK ground state, with core levels and field gradients, in VASP, 2 runs (149 to 150 atoms): 382 to 452 s each on 16 vCPUs (Intel Xeon)."]}